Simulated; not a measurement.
{"formula": "TbO2", "space_group": "Fm-3m", "property": "relaxed structure and ground state", "method": {"name": "PBEsol", "program": "dft", "in_general": "The crystal is relaxed with density functional theory in a plane-wave PAW code, using PBEsol, a GGA functional, with spin. DFT starts from a learned potential's guess (PET-MAD or PET-OMat) where that lies near the starting structure, and from the starting structure too where the guess goes far. A few collinear magnetic orders are tried wherever a moment survives, and the relaxation keeps the starting symmetry unless such an order lowers it. All this is at 0 K, for perfectly ordered crystals, without zero-point energy, spin–orbit coupling, a Hubbard U or long-range dispersion forces.", "caveats": ["Its ground states have the 4f electrons of Tb in the valence, without multiplets, so a moment is a spin moment alone."]}, "structure": {"cell": {"a": 5.246}, "sites": [["Tb", "4a", 0, 0, 0], ["O", "8c", 0.25, 0.25, 0.25]], "relaxed_in": "PBEsol", "starting_structure": "a calculated one from the Materials Project", "before_relaxation": {"space_group": "Fm-3m", "cell": {"a": 5.472}, "sites": [["Tb", "4a", 0, 0, 0], ["O", "8c", 0.25, 0.25, 0.25]]}}, "values": {"volume_Å3_per_atom": 12.03, "density_g_per_cm3": 8.78, "formation_energy_eV_per_atom": -3.201, "band_gap_eV": 0.72, "least_direct_gap_eV": 0.76, "magnetic_order": "antiferromagnetic", "net_spin_moment_μB_per_formula_unit": 0.0, "largest_atomic_spin_moment_μB": 6.23}, "notes_on_the_results": {"notes": ["Relaxed TbO₂: space group Fm-3m, 3 atoms in the primitive cell, 12.03 Å³ per atom, 8.78 g/cm³", "Neighbours: Tb has 8 O at 2.27 Å [TbO₈ cube]. O has 4 Tb at 2.27 Å. The shortest Tb–Tb distance is 3.71 Å.", "Formation energy: −3.201 eV per atom, from hcp Tb (space group P6_3/mmc, antiferromagnetic in PBEsol) and O₂ molecules.", "Tb's 4f electrons are in the valence, without spin–orbit coupling or multiplets, so its moment is a spin moment alone.", "Magnetism: antiferromagnetic, with no net moment. Spins are opposed in half of the Tb–Tb pairs at 3.71 Å and in all at 5.25 Å. The spins form alternating (111) layers, 3.0 Å apart. The moments within atomic spheres, whose radii are about 0.4 of each atom's shortest bond and so grow with it, are Tb ±6.23, O ±0.12 μB.", "This is the lowest state found from five collinear starts. On the structure relaxed from parallel spins, rougher runs with fewer k-points give the states these energies in meV per Tb, by the share of Tb–Tb pairs that are opposed: this order (half at 3.71 Å and all at 5.25 Å), −35; 2/3 at 3.71 Å and 1/3 at 5.25 Å, −33; 2/3 at 3.71 Å and none at 5.25 Å, −28; 1/3 at 3.71 Å and 1/3 at 5.25 Å, −18.6; parallel, 0. With each relaxed and with the full k-points, this state lies 36 meV per Tb below parallel spins. In the rougher runs, another order has nearly this one's energy, and a gap in PBEsol that is about 0.5 eV narrower. In the list, the state at −28 is a metal.", "This order strains the crystal by up to 0.3%, which is averaged out in the structure above.", "Band gap (PBEsol): 0.72 eV, indirect. The least direct gap is 0.76 eV. That is in the zone of the magnetic cell, which is twice as large as the crystal's primitive cell and folds its bands."]}, "run_times": {"this_calculation": ["The learned potential PET-OMat, first guess at the structure, which DFT may not use (3 atoms): 10 s on 4 vCPUs (Intel Xeon).", "PBEsol single point, 10 runs (spin-polarised): from 2 s (3 atoms, 6×6×6 k-mesh) to 9 s (12 atoms, 128 k-points, light settings) on 4 vCPUs (Intel Xeon), summing to 54 s.", "PBEsol relaxation, 2 runs (spin-polarised): 11 s (3 atoms, 432 k-points, 6 steps) and 26 s (6 atoms, 500 k-points, 5 steps) on 4 vCPUs (Intel Xeon).", "PBEsol single point with band energies, 3 runs (6 atoms, 500 k-points, spin-polarised): from 9 s (bands at 22 k-points) to 18 s (bands at 170 k-points) on 4 vCPUs (Intel Xeon), summing to 36 s.", "Together these used 9.1 vCPU-minutes."]}}